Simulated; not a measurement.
{"formula": "Hf2InN", "space_group": "P6_3/mmc", "property": "orbital make-up of the electronic states", "method": {"name": "r²SCAN, with Löwdin's projections of the states", "program": "our DFT code", "known_error": "In our tests on 61 crystals, our DFT code and VASP agreed within 0.05 eV on a centre and 1 point on a share nine times in ten, but another choice of orbitals often changes a share by 10 to 60% of itself, and typically moves a centre by 0.1 eV, or by 0.3 for an early metal's d and 0.7 for a metal's p."}, "notes": ["Our DFT code projects the states on free atoms' orbitals, made orthogonal by Löwdin's method, and our own script averages over energy, so counts and shares are approximate.", "A shell's centre is the mean energy of the middle 80% of its filled states, over all its element's atoms, and its marks are the means around their 10% and 90% points. Its count includes its share of the bonds, so a formally empty shell has one too.", "What a shell has below the lowest energy that is counted, as in the 2s bands of N, O and F, is left out, so its count can be short.", "Energies are from the Fermi level, and states are counted down to −12 eV, or −17 for In 5s. A shell may have gaps between its marks, so its centre is a mean and needn't be a level. Weight in a distant band can pull a mark far out, and the centre too.", "Densities of states are of both spins, and are converged to about 5%, except beside narrow peaks and in dips. Those at the Fermi level are averaged over about 0.1 eV, so beside a steep edge they take in its tail.", "The rest of the states lies in shells that aren't named, such as most elements' outer s, or in no orbital, as between the atoms. Most metals' empty p shells aren't projected on, so their neighbours' counts and shares take in part of that weight.", "These states are calculated without spin–orbit coupling, which would split Hf 5d and In 5p."], "structure": {"cell": {"a": 3.232, "c": 14.799}, "sites": [["Hf", "4f", "1/3", "2/3", 0.5845], ["In", "2c", "1/3", "2/3", 0.25], ["N", "2a", 0, 0, 0]], "relaxed_in": "r²SCAN", "starting_structure": "a calculated one, made by putting other elements into a structure from the Materials Project or the Crystallography Open Database and relaxing it with the learned potential PET-OMat"}, "values": {"filled_shells": {"Hf 5d": {"electrons_per_atom": 2.8, "centre_eV": -3.07, "lower_mark_eV": -6.7, "upper_mark_eV": -0.6}, "In 5s": {"electrons_per_atom": 1.1, "centre_eV": -6.03, "lower_mark_eV": -9.0, "upper_mark_eV": -2.7}, "In 5p": {"electrons_per_atom": 2.2, "centre_eV": -3.23, "lower_mark_eV": -7.3, "upper_mark_eV": -1.3}, "N 2p": {"electrons_per_atom": 4.0, "centre_eV": -5.99, "lower_mark_eV": -7.3, "upper_mark_eV": -4.7}}, "states_at_the_fermi_level_per_eV_per_atom": 0.36, "mean_states_per_eV_per_atom_in_ranges_from_the_fermi_level": {"−1.5 to 0 eV": 0.33, "−0.3 to 0 eV": 0.31, "0 to 0.3 eV": 0.35, "0 to 1.5 eV": 0.43}, "shares_at_the_fermi_level_percent": {"Hf 5d": 79, "In 5p": 11, "N 2p": 4, "In 5s": 1, "the rest": 5}, "states_at_the_fermi_level_per_eV_per_atom_of_its_element": {"Hf 5d": 0.57, "In 5s": 0.012, "In 5p": 0.16, "N 2p": 0.056}}, "ground_state": {"method": "r²SCAN", "program": "our DFT code", "energy_above_hull_meV_per_atom": 0, "magnetic_order": "none"}, "notes_on_the_results": {"notes": ["Within 1.5 eV of the Fermi level the density of states, per eV and atom and averaged over about 0.1 eV, is highest (0.56) at +1.00 eV. Within 1.5 eV of the Fermi level it is lowest (0.24) at −0.70 eV."]}, "run_times": {"this_property": ["Our DFT code, r²SCAN single point with density of states (8 atoms, 507 k-points, 2,645-point k-mesh for the density of states): 34 s on 4 vCPUs (AMD EPYC)."]}}